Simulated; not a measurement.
{"formula": "CaAlNbO5", "space_group": "C2/c", "property": "Bader charges", "method": {"name": "r²SCAN, with Bader's analysis of the density", "program": "our DFT code", "known_error": "In our tests on over 100 crystals, our DFT code's and VASP's mean charges of an element differed by 0.01 e in the median, and by about 0.3 e at most, in perchlorates, where our DFT code's match a calculation with all the electrons."}, "notes": ["Sites are numbered by element in the order of the structure's list, and are given only where an element's atoms differ by 0.05 e or more.", "A Bader charge is not an oxidation state: in a salt it's usually smaller, and in an alloy it also counts how the atoms share the space.", "Our own script averages the atoms' charges, and gives any maximum of the density on a bond between two like atoms of a non-metal or metalloid to those atoms.", "The remaining notes are on the crystal's structure and ground state.", "In a wide-gap oxide of Ti, V, Nb, Ta, Mo or W, the gap in r²SCAN is typically 0 to 15% below the measured edge of absorption, by our tests."], "values": {"mean_charges_e": {"Ca": 1.65, "Al": 2.56, "Nb": 2.95, "O": -1.43}, "charges_of_unlike_sites_e": {"O1": -1.26, "O2": -1.49, "O3": -1.46}, "mean_basin_volumes_Å3": {"Ca": 12.5, "Al": 3.5, "Nb": 8.7, "O": 15.2}}, "structure": {"cell": {"a": 6.711, "b": 8.946, "c": 7.366, "beta": 114.4}, "sites": [["Ca", "4e", 0, 0.3324, 0.25], ["Al", "4e", 0, 0.6838, 0.25], ["Nb", "4a", 0, 0, 0], ["O", "4e", 0, 0.0742, 0.25], ["O", "8f", 0.1047, 0.2041, 0.6131], ["O", "8f", 0.1912, 0.4417, 0.9133]], "relaxed_in": "r²SCAN", "starting_structure": "a calculated one from the Alexandria database"}, "ground_state": {"method": "r²SCAN", "program": "our DFT code", "energy_above_hull_meV_per_atom": 23, "magnetic_order": "none"}, "run_times": {"this_property": ["Our DFT code, r²SCAN single point with Bader charges (16 atoms, 245 k-points): 9 s on 16 vCPUs (AMD EPYC)."]}}